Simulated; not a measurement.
{"formula": "C12H13NO3RuSi", "space_group": "P-1", "property": "electric field gradients and quadrupole couplings", "method": {"name": "r²SCAN+rVV10", "program": "dft", "known_error": "In our tests on 74 crystals, 83 quadrupole couplings of various elements lay typically 10% from the measured ones, and within 25% four times in five, though small ones can be far off."}, "notes": ["The gradients are for atoms at rest. Vzz is the tensor's principal value of largest size. A coupling is the size of eQVzz/h, for the isotope's tabulated quadrupole moment Q (Stone, IAEA, INDC(NDS)-0833, 2021). A site's number counts its element's sites in the structure's order.", "Our tests had no ²H, and no ¹⁴N in a molecule. Where water or a CH₃, NH₃ or NH₄ group turns, a measured coupling is an average, and can be far smaller.", "The remaining notes are on the crystal's structure and ground state.", "In a crystal of molecules, the gap in r²SCAN+rVV10 was typically 35 to 45% narrower than by G₀W₀ in our tests."], "caution": "Some of these results are doubtful; see the notes after them.", "values": {"sites": {"N": {"Vzz_1e21_V_per_m2": -5.19, "asymmetry": 0.16, "Vzz_axis": "at 61° to its shortest bond (to C)", "isotope": "14N", "quadrupole_coupling_size_MHz": 2.57, "highest_NQR_line_MHz": 2.03}, "H1": {"Vzz_1e21_V_per_m2": 2.91, "asymmetry": 0.03, "isotope": "2H", "quadrupole_coupling_size_MHz": 0.201, "highest_NQR_line_MHz": 0.153}, "H2": {"Vzz_1e21_V_per_m2": 2.88, "asymmetry": 0.03, "isotope": "2H", "quadrupole_coupling_size_MHz": 0.199, "highest_NQR_line_MHz": 0.15}, "H3": {"Vzz_1e21_V_per_m2": 2.8, "asymmetry": 0.08, "isotope": "2H", "quadrupole_coupling_size_MHz": 0.194, "highest_NQR_line_MHz": 0.149}, "H4": {"Vzz_1e21_V_per_m2": 2.89, "asymmetry": 0.05, "isotope": "2H", "quadrupole_coupling_size_MHz": 0.2, "highest_NQR_line_MHz": 0.153}, "H5": {"Vzz_1e21_V_per_m2": 2.84, "asymmetry": 0.04, "isotope": "2H", "quadrupole_coupling_size_MHz": 0.196, "highest_NQR_line_MHz": 0.149}, "H6": {"Vzz_1e21_V_per_m2": 2.83, "asymmetry": 0.02, "isotope": "2H", "quadrupole_coupling_size_MHz": 0.195, "highest_NQR_line_MHz": 0.148}, "H7": {"Vzz_1e21_V_per_m2": 2.88, "asymmetry": 0.06, "isotope": "2H", "quadrupole_coupling_size_MHz": 0.199, "highest_NQR_line_MHz": 0.152}, "H8": {"Vzz_1e21_V_per_m2": 2.9, "asymmetry": 0.05, "isotope": "2H", "quadrupole_coupling_size_MHz": 0.201, "highest_NQR_line_MHz": 0.153}, "H9": {"Vzz_1e21_V_per_m2": 2.86, "asymmetry": 0.02, "isotope": "2H", "quadrupole_coupling_size_MHz": 0.198, "highest_NQR_line_MHz": 0.149}, "H10": {"Vzz_1e21_V_per_m2": 2.86, "asymmetry": 0.02, "isotope": "2H", "quadrupole_coupling_size_MHz": 0.198, "highest_NQR_line_MHz": 0.149}, "H11": {"Vzz_1e21_V_per_m2": 2.92, "asymmetry": 0.07, "isotope": "2H", "quadrupole_coupling_size_MHz": 0.202, "highest_NQR_line_MHz": 0.155}, "H12": {"Vzz_1e21_V_per_m2": 2.89, "asymmetry": 0.03, "isotope": "2H", "quadrupole_coupling_size_MHz": 0.2, "highest_NQR_line_MHz": 0.151}, "H13": {"Vzz_1e21_V_per_m2": 2.86, "asymmetry": 0.07, "isotope": "2H", "quadrupole_coupling_size_MHz": 0.198, "highest_NQR_line_MHz": 0.152}, "Ru": {"Vzz_1e21_V_per_m2": 17.6, "asymmetry": 0.43, "isotope": "101Ru", "quadrupole_coupling_size_MHz": 196, "highest_NQR_line_MHz": 56.8}, "Si": {"Vzz_1e21_V_per_m2": 2.71, "asymmetry": 0.47}, "C1": {"Vzz_1e21_V_per_m2": -6.57, "asymmetry": 0.21}, "C2": {"Vzz_1e21_V_per_m2": 3.03, "asymmetry": 0.1}, "C3": {"Vzz_1e21_V_per_m2": -0.98, "asymmetry": 0.2}, "C4": {"Vzz_1e21_V_per_m2": 2.82, "asymmetry": 0.96}, "C5": {"Vzz_1e21_V_per_m2": 3.97, "asymmetry": 0.06}, "C6": {"Vzz_1e21_V_per_m2": -6.42, "asymmetry": 0.2}, "C7": {"Vzz_1e21_V_per_m2": 3.28, "asymmetry": 0.03}, "C8": {"Vzz_1e21_V_per_m2": -6.36, "asymmetry": 0.02}, "C9": {"Vzz_1e21_V_per_m2": -3.9, "asymmetry": 0.8}, "C10": {"Vzz_1e21_V_per_m2": 2.4, "asymmetry": 0.52}, "C11": {"Vzz_1e21_V_per_m2": 1.92, "asymmetry": 0.1}, "C12": {"Vzz_1e21_V_per_m2": -1.02, "asymmetry": 0.39}, "O1": {"Vzz_1e21_V_per_m2": 2.41, "asymmetry": 0.2, "isotope": "17O", "quadrupole_coupling_size_MHz": 1.49, "highest_NQR_line_MHz": 0.445}, "O2": {"Vzz_1e21_V_per_m2": 2.22, "asymmetry": 0.13, "isotope": "17O", "quadrupole_coupling_size_MHz": 1.37, "highest_NQR_line_MHz": 0.41}, "O3": {"Vzz_1e21_V_per_m2": 0.28, "asymmetry": 0.49, "isotope": "17O", "quadrupole_coupling_size_MHz": 0.175, "highest_NQR_line_MHz": 0.05}}}, "structure": {"cell": {"a": 8.592, "b": 9.296, "c": 9.347, "alpha": 69.95, "beta": 81.54, "gamma": 72.56}, "sites": [["N", "2i", 0.2028, 0.1864, 0.058], ["H", "2i", 0.041, 0.2624, 0.4238], ["H", "2i", 0.1303, 0.4123, 0.4233], ["H", "2i", 0.1094, 0.1365, 0.8939], ["H", "2i", 0.0885, 0.4, 0.7016], ["H", "2i", 0.1782, 0.6033, 0.7659], ["H", "2i", 0.1957, 0.2171, 0.5498], ["H", "2i", 0.2818, 0.5294, 0.0228], ["H", "2i", 0.3954, 0.9401, 0.4597], ["H", "2i", 0.4372, 0.4608, 0.23], ["H", "2i", 0.4068, 0.7139, 0.7713], ["H", "2i", 0.4417, 0.1831, 0.7297], ["H", "2i", 0.4902, 0.6802, 0.5973], ["H", "2i", 0.4777, -0.0096, 0.878], ["Ru", "2i", 0.222, 0.9513, 0.2243], ["Si", "2i", 0.3222, 0.2293, 0.2965], ["C", "2i", 0.0047, 0.0336, 0.3009], ["C", "2i", 0.1337, 0.375, 0.8121], ["C", "2i", 0.1543, 0.2867, 0.4347], ["C", "2i", 0.1458, 0.2266, 0.9194], ["C", "2i", 0.1834, 0.4868, 0.8479], ["C", "2i", 0.2261, 0.8598, 0.0695], ["C", "2i", 0.2419, 0.445, 0.9913], ["C", "2i", 0.2473, 0.7529, 0.3724], ["C", "2i", 0.2494, 0.2951, 0.0966], ["C", "2i", 0.3902, 0.0118, 0.3401], ["C", "2i", 0.4812, 0.9378, 0.2315], ["C", "2i", 0.4808, 0.333, 0.2882], ["O", "2i", 0.1248, 0.9176, 0.6524], ["O", "2i", 0.2288, 0.7985, -0.0197], ["O", "2i", 0.2645, 0.6295, 0.4632]], "relaxed_in": "r²SCAN+rVV10", "starting_structure": "a measured one from the Crystallography Open Database"}, "ground_state": {"method": "r²SCAN+rVV10", "program": "dft", "energy_above_hull_meV_per_atom": 320, "magnetic_order": "none"}, "notes_on_the_results": {"notes": ["By Löwdin's projections, N's p orbital along the axis of Vzz holds 1.48 electrons, and the two across it 1.21 each on average. These counts move charge from anions to cations, so they compare only between sites with like neighbours, and to about 0.03 electron. In our tests such counts followed large changes of a gradient, but not always those of about 10%.", "Where the asymmetry is near 1, Vzz's sign and axis say little.", "The remaining notes are on the crystal's structure and ground state.", "Its volume ends 10% smaller than in the measured structure from which it began. The calculation leaves out thermal and zero-point expansion."]}, "run_times": {"this_property": ["r²SCAN+rVV10 single point with electric field gradients (62 atoms, 64 k-points): 26 s on 16 vCPUs (AMD EPYC).", "r²SCAN+rVV10 single point (62 atoms, 64 k-points): 44 s on 16 vCPUs (AMD EPYC).", "Together these used 19 vCPU-minutes."]}}